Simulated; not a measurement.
{"formula": "Na2Hg(HF2)F4", "space_group": "Pnnm", "property": "electric field gradients and quadrupole couplings", "method": {"name": "r²SCAN", "program": "dft", "known_error": "These runs use the DFT code's usual PAW data, as the ground state did."}, "notes": ["The gradients are for atoms at rest. Vzz is the tensor's principal value of largest size. A coupling is the size of eQVzz/h, for the isotope's tabulated quadrupole moment Q (Stone, IAEA, INDC(NDS)-0833, 2021). A site's number counts its element's sites in the structure's order.", "Spin–orbit coupling is left out, which can move the gradients at and beside Hg. In our tests it moved some heavy elements' by next to nothing, and Bi's in Bi₂Se₃ by over half.", "We haven't compared a gradient at Hg with measurement, so the known error doesn't cover it.", "The gradients are those of the magnetic state, whose order, uneven filling of the orbitals or slight distortion can give a site a gradient or an asymmetry that the structure's symmetry forbids. Where it makes a site's atoms differ, the largest is given. An NQR line leaves out the hyperfine field of that order, which would split it.", "Our tests had no ²H.", "The remaining notes are on the crystal's structure and ground state.", "r²SCAN can choose the wrong magnetic order, or give one to a crystal that really has none."], "caution": "Some of these results are doubtful; see the notes after them.", "structure": {"cell": {"a": 4.48, "b": 6.035, "c": 9.816}, "sites": [["Na", "4e", 0, 0, 0.1815], ["Hg", "2c", 0, 0.5, 0], ["H", "2d", 0, 0.5, 0.5], ["F", "4g", 0.2881, 0.106, 0], ["F", "8h", 0.2204, 0.6619, 0.1533]], "relaxed_in": "r²SCAN", "starting_structure": "a calculated one from the Alexandria database"}, "values": {"sites": {"Na": {"Vzz_1e21_V_per_m2": -0.45, "asymmetry": 0.9, "isotope": "23Na", "quadrupole_coupling_size_MHz": 1.12, "highest_NQR_line_MHz": 0.631}, "Hg": {"Vzz_1e21_V_per_m2": 24.4, "asymmetry": 0.32, "Vzz_axis": "at 87° to its shortest bond (to F)", "isotope": "201Hg", "quadrupole_coupling_size_MHz": 229, "highest_NQR_line_MHz": 116}, "H": {"Vzz_1e21_V_per_m2": 0.62, "asymmetry": 0.11, "isotope": "2H", "quadrupole_coupling_size_MHz": 0.043, "highest_NQR_line_MHz": 0.033}, "F1": {"Vzz_1e21_V_per_m2": 11.7, "asymmetry": 0.1}, "F2": {"Vzz_1e21_V_per_m2": 19.0, "asymmetry": 0.14}}}, "ground_state": {"method": "r²SCAN", "program": "dft", "energy_above_hull_meV_per_atom": 40, "magnetic_order": "ferromagnetic", "kind_of_order_is_decided_in_this_method": false}, "notes_on_the_results": {"notes": ["Where the asymmetry is near 1, Vzz's sign and axis say little.", "The remaining notes are on the crystal's structure and ground state.", "The magnetic order is undecided, since the lowest states are too close to rank with confidence.", "The gap depends on the order: in r²SCAN and on the same k-points, another state, with opposed spins and no net moment, has a gap that is 0.07 eV wider.", "At its size, the gap in r²SCAN is typically 20 to 40% too narrow, by our tests, and can be under half the real one."]}, "run_times": {"this_property": ["r²SCAN single point with electric field gradients (20 atoms, 144 k-points, spin-polarised): 33 s on 4 vCPUs (Intel Xeon)."]}}